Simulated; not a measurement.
{"formula": "Mg2SiS4", "space_group": "Pnma", "property": "effective masses", "method": {"name": "r²SCAN without spin–orbit coupling or phonons, as the bare bands' conductivity masses, averaged over each edge's carriers at 300 K", "program": "The DFT code and BoltzTraP2 26.3.1", "known_error": "In our tests against HSE06 with spin–orbit coupling, r²SCAN's mean masses were 8% off for the electrons of 12 semiconductors and 13% off for the holes of nine, which were mostly too light."}, "notes": ["A carrier's mass is the harmonic mean over directions.", "The distance to the next band is the least at one k-point, among the states within 0.1 eV of the edge.", "The remaining notes are on the crystal's structure and ground state.", "The gap in r²SCAN is typically 20 to 30% too narrow, by our tests."], "values": {"electron_mass_mₑ": 0.47, "electron_masses_by_direction_mₑ": {"along b": 0.34, "along a": 0.39, "along c": 1.3}, "electron_density_of_states_mass_mₑ": 0.54, "effective_density_of_conduction_states_at_300_K_per_cm3": 1e+19, "conduction_bottom_at": "Γ", "distance_to_the_next_conduction_band_eV": 0.56, "hole_mass_mₑ": 1.1, "hole_masses_by_direction_mₑ": {"along b": 0.85, "along a": 0.95, "along c": 2.1}, "hole_density_of_states_mass_mₑ": 1.1, "effective_density_of_valence_states_at_300_K_per_cm3": 3e+19, "valence_top_at": "Γ", "distance_to_the_next_valence_band_eV": 0.12}, "structure": {"cell": {"a": 12.721, "b": 7.435, "c": 5.927}, "sites": [["Mg", "4a", 0, 0, 0], ["Mg", "4c", 0.2312, 0.25, 0.4926], ["Si", "4c", 0.4105, 0.25, 0.906], ["S", "4c", 0.065, 0.25, 0.7388], ["S", "4c", 0.4077, 0.25, 0.2612], ["S", "8d", 0.1662, 0.5243, 0.2533]], "relaxed_in": "r²SCAN", "starting_structure": "a calculated one from the Materials Project"}, "ground_state": {"method": "r²SCAN", "program": "dft", "energy_above_hull_meV_per_atom": 0, "magnetic_order": "none"}, "run_times": {"this_property": ["r²SCAN single point with band energies, 5 runs (28 atoms, 16 k-points): from 9 s (bands at 28 k-points) to 60 s (bands at 320 k-points) on 16 vCPUs (AMD EPYC), summing to 3.0 min.", "r²SCAN single point with band energies (28 atoms, 16 k-points, bands at 9 k-points): 19 s on 4 vCPUs (AMD EPYC).", "BoltzTraP2, band interpolation and Boltzmann transport (28 atoms, 9 bands, 285 irreducible k-points): 14 s on 4 vCPUs (AMD EPYC).", "Together these used 50 vCPU-minutes."]}}